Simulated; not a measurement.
{"material": "amorphous Zr₇₇Nb₂₃ oxide", "family": "optical oxide films and glasses", "design": {"base": "Zr", "second": "Nb", "second_percent": 23, "third": null, "third_percent": 0, "fourth": null, "fourth_percent": 0}, "nominal_atomic_percent": {"Nb": 7.38, "O": 67.9, "Zr": 24.72}, "method": "One cell of this glass, which learned potentials quenched from the melt and DFT then relaxed. One cell's values scatter about the glass's. Springs kept the hot anions from pairing. So fast a quench leaves more disorder than a real glass has, and the composition may really crystallise or unmix. VASP then calculated the cells in r²SCAN+rVV10 at one k-point, without spin. A cell counts as relaxed if no force is over 0.15 eV/Å. A learned potential proposes how the ions follow a strain or a field, and directions in which it slides are pinned. That can leave one cell's modulus a fifth too high. The moduli are Voigt's averages, an upper bound. Neighbours are counted within 1.32 times the cation's usual distance to its three nearest anions, and their means are over the cations. The mean bond length averages each kind of bond's median. The formation energy is from the elements' crystals and molecules, whose runs had their own cutoff and k-meshes, with no correction. The electrons' responses are plain r²SCAN's. The spectrum is of independent electrons on a finer mesh, with the empty bands raised by HSE06's shift. Tauc's line is fitted where α is 30,000 to 200,000 per cm, and no gap is given where it ends well below the cells' lowest transitions. The index is at 633 nm, from ε∞ in a finite field, with that spectrum's dispersion.", "check_against_measurements": {"summary": "Against measurements on dense films and bulk glasses of oxides and oxynitrides, this method's mean error, and its root-mean-square error in a change, were: density 1% low and 5% (45 cases); Young's modulus 18% low and 21% (29 cases); index 1% high and 3% (34 cases); dielectric constant κ 3% low and 37% (76 cases); Tauc gap 13% low and 23% (31 cases, and 1 with no value). Over amorphous materials of all sorts, they were 1% high and 2% for 50 bond lengths, and 1% high and 13% for 53 coordination numbers. No formation energy or thermal conductivity was compared.", "properties": {"density": {"bar": "met", "least_change_taken_as_resolved": "12%"}, "Young's modulus": {"bar": "missed, with an error in a change of 21% (23% among films), against a bar of 11% and 64% for predicting no change", "least_change_taken_as_resolved": "26%"}, "refractive index": {"bar": "missed, with an error in a change of 4.1% among films, against a bar of 3.5% and 19% for predicting no change", "least_change_taken_as_resolved": "7%"}, "dielectric constant κ": {"bar": "missed, with an error in a change of 37% (45% among films), against a bar of 15% and 90% for predicting no change", "least_change_taken_as_resolved": "57%"}, "Tauc gap": {"bar": "missed, with an error in a change of 23%, against a bar of 9% and 39% for predicting no change", "least_change_taken_as_resolved": "26%"}, "mean bond length": {"bar": "missed, with an error in a change of 2.7% among films, against a bar of 2% and 22% for predicting no change", "least_change_taken_as_resolved": "4%"}, "mean coordination number": {"bar": "missed, with an error in a change of 13% (15% among films), against a bar of 10% and 69% for predicting no change", "least_change_taken_as_resolved": "17%"}}}, "known_limit": "In the comparison with measurements, five of nine films with much La or Zr had a calculated κ of 1.6 to 1.8 times the measured one, though two of LaLuO₃ had a third too little. So a rise in κ that comes from adding either may not be real.", "atoms_in_the_cell": {"Nb": 8, "O": 70, "Zr": 25}, "density_g_per_cm3": 5.391, "youngs_modulus_gpa": 114.855, "mean_coordination": 6.455, "mean_bond_length_angstrom": 2.107, "formation_energy_ev_per_atom": -3.441, "bulk_modulus_gpa": 128.767, "shear_modulus_gpa": 42.497, "failures": [], "structure_from_the_learned_potential": {"cubic_cell_side_angstrom": 10.86, "positions_angstrom": {"Nb": [[6.381, 9.621, 7.76], [4.33, 2.087, 8.835], [3.471, 8.341, 1.974], [2.76, 10.441, 9.844], [6.642, 3.259, 3.906], [9.842, 1.829, 2.329], [7.022, 3.367, 6.963], [9.991, 2.604, 7.683]], "O": [[9.276, 6.929, 9.026], [0.051, 3.445, 3.243], [1.273, 6.55, 9.677], [9.992, 6.634, 0.78], [2.314, 8.997, 8.087], [1.189, 1.43, 3.136], [10.618, 8.927, 10.342], [0.26, 0.365, 5.114], [5.927, 1.556, 3.13], [8.196, 8.907, 1.856], [1.374, 8.369, 2.251], [8.496, 3.226, 3.144], [8.65, 10.417, 10.403], [2.939, 6.717, 1.036], [5.457, 9.956, 3.657], [3.055, 10.156, 2.806], [8.902, 4.316, 7.572], [2.814, 0.961, 5.377], [6.019, 0.265, 8.852], [3.312, 0.606, 8.098], [7.1, 8.624, 9.52], [3.888, 7.421, 3.541], [6.255, 3.777, 1.819], [0.939, 10.753, 8.933], [0.28, 2.174, 0.841], [6.499, 2.178, 5.477], [0.233, 6.644, 7.192], [8.605, 1.76, 0.985], [8.523, 5.703, 2.789], [1.696, 10.715, 0.453], [5.312, 9.839, 6.273], [3.495, 3.716, 0.69], [6.839, 7.649, 6.787], [5.828, 2.617, 10.114], [8.821, 4.25, 10.64], [7.717, 4.354, 5.27], [6.734, 7.096, 3.76], [1.052, 4.714, 0.503], [2.179, 4.937, 2.873], [4.614, 6.575, 5.763], [10.814, 3.958, 5.804], [9.786, 1.677, 9.303], [7.697, 9.301, 4.549], [8.072, 10.133, 7.167], [10.194, 9.026, 4.157], [3.117, 5.6, 8.01], [1.835, 9.204, 5.14], [5.275, 8.524, 1.496], [10.778, 6.443, 3.606], [4.786, 6.023, 9.91], [1.954, 6.316, 5.427], [7.694, 2.232, 8.22], [7.144, 6.763, 0.366], [10.7, 9.238, 6.863], [5.203, 3.09, 7.456], [3.052, 3.323, 9.103], [6.633, 5.233, 7.685], [0.853, 1.836, 7.062], [3.537, 2.027, 2.578], [9.208, 1.714, 6.234], [6.341, 0.517, 0.878], [10.36, 10.792, 1.905], [4.933, 8.252, 8.456], [2.579, 3.83, 5.52], [3.858, 1.042, 10.548], [0.401, 4.103, 8.527], [8.644, 0.672, 3.635], [3.566, 8.942, 10.638], [5.143, 4.291, 4.153], [9.177, 6.679, 5.414]], "Zr": [[4.966, 6.412, 7.7], [3.449, 5.422, 4.374], [1.508, 4.976, 6.966], [4.129, 0.608, 3.927], [8.617, 7.694, 3.497], [2.916, 5.219, 10.171], [0.974, 10.201, 3.294], [1.16, 2.367, 5.034], [9.581, 4.708, 4.266], [0.921, 6.426, 1.809], [1.863, 3.124, 1.802], [1.657, 10.596, 6.791], [10.634, 0.26, 10.623], [8.713, 8.306, 10.756], [9.162, 10.532, 5.49], [5.05, 2.224, 1.146], [0.568, 8.202, 8.638], [7.677, 5.044, 1.139], [8.384, 6.345, 7.246], [5.678, 8.197, 4.899], [7.129, 10.542, 2.641], [7.525, 1.206, 10.062], [0.472, 7.707, 5.384], [10.374, 5.28, 9.963], [5.465, 7.849, 10.453]]}}, "structure_relaxed_by_dft": {"cubic_cell_side_angstrom": 10.847, "positions_angstrom": {"Nb": [[6.352, 9.622, 7.744], [4.33, 2.092, 8.817], [3.484, 8.373, 1.968], [2.749, 10.424, 9.818], [6.633, 3.258, 3.881], [9.846, 1.829, 2.34], [7.019, 3.358, 6.937], [9.975, 2.606, 7.675]], "O": [[9.278, 6.928, 9.029], [0.07, 3.453, 3.235], [1.27, 6.545, 9.662], [9.982, 6.629, 0.787], [2.302, 8.982, 8.102], [1.166, 1.429, 3.139], [10.62, 8.919, 10.345], [0.259, 0.361, 5.128], [5.933, 1.548, 3.105], [8.209, 8.893, 1.842], [1.381, 8.371, 2.254], [8.507, 3.184, 3.166], [8.644, 10.396, 10.371], [2.949, 6.733, 1.027], [5.473, 9.942, 3.652], [3.057, 10.158, 2.845], [8.886, 4.312, 7.545], [2.804, 0.961, 5.383], [5.991, 0.271, 8.837], [3.303, 0.606, 8.083], [7.079, 8.627, 9.498], [3.893, 7.424, 3.526], [6.267, 3.746, 1.817], [0.938, 10.756, 8.924], [0.286, 2.18, 0.846], [6.44, 2.176, 5.454], [0.188, 6.624, 7.182], [8.614, 1.739, 0.988], [8.508, 5.657, 2.778], [1.707, 10.704, 0.459], [5.273, 9.83, 6.254], [3.496, 3.711, 0.7], [6.827, 7.645, 6.787], [5.819, 2.621, 10.103], [8.797, 4.237, 10.61], [7.702, 4.335, 5.254], [6.713, 7.075, 3.702], [1.052, 4.714, 0.508], [2.185, 4.955, 2.861], [4.606, 6.57, 5.755], [10.797, 3.941, 5.815], [9.779, 1.672, 9.295], [7.696, 9.253, 4.548], [8.04, 10.149, 7.152], [10.181, 9.01, 4.145], [3.106, 5.599, 8.006], [1.828, 9.183, 5.153], [5.29, 8.554, 1.501], [10.761, 6.435, 3.598], [4.799, 6.006, 9.89], [1.947, 6.318, 5.429], [7.68, 2.235, 8.218], [7.137, 6.772, 0.356], [10.663, 9.217, 6.862], [5.192, 3.1, 7.443], [3.047, 3.325, 9.094], [6.638, 5.224, 7.643], [0.844, 1.828, 7.067], [3.529, 2.018, 2.602], [9.171, 1.731, 6.223], [6.34, 0.508, 0.858], [10.354, 10.769, 1.904], [4.91, 8.24, 8.442], [2.574, 3.831, 5.516], [3.854, 1.043, 10.531], [0.391, 4.098, 8.521], [8.636, 0.641, 3.632], [3.575, 8.943, 10.641], [5.138, 4.303, 4.128], [9.146, 6.654, 5.39]], "Zr": [[4.956, 6.392, 7.694], [3.455, 5.436, 4.366], [1.497, 4.976, 6.962], [4.169, 0.615, 3.972], [8.612, 7.667, 3.47], [2.925, 5.217, 10.172], [0.975, 10.182, 3.301], [1.167, 2.357, 5.045], [9.578, 4.699, 4.262], [0.936, 6.432, 1.815], [1.867, 3.125, 1.824], [1.653, 10.584, 6.791], [10.625, 0.263, 10.626], [8.706, 8.302, 10.734], [9.152, 10.509, 5.486], [5.031, 2.196, 1.14], [0.548, 8.187, 8.637], [7.647, 5.042, 1.114], [8.389, 6.347, 7.24], [5.693, 8.176, 4.887], [7.129, 10.518, 2.613], [7.526, 1.211, 10.047], [0.457, 7.692, 5.382], [10.37, 5.267, 9.978], [5.458, 7.843, 10.441]]}}, "run_times": ["melt and quench on the learned potential PET-MAD-S 1.6 (with VASP's single points, to correct its pressure), 6 runs (96 to 103 atoms): 3,291 to 3,899 s each on 4 vCPUs (Intel Xeon).", "r²SCAN+rVV10 relaxation in VASP, 6 runs (96 to 103 atoms): 432 to 1,715 s each on 16 vCPUs (AMD EPYC, Intel Xeon).", "r²SCAN response to a field in VASP, 4 runs (96 to 103 atoms): 1,439 to 2,934 s each on 16 vCPUs (AMD EPYC, Intel Xeon).", "r²SCAN+rVV10 force constants in VASP, 4 runs (96 to 103 atoms): 438 to 722 s each on 16 vCPUs (AMD EPYC, Intel Xeon).", "r²SCAN+rVV10 elastic constants in VASP, 6 runs (96 to 103 atoms): 665 to 2,052 s each on 16 vCPUs (AMD EPYC, Intel Xeon).", "HSE06 levels in VASP, 4 runs (96 to 103 atoms): 177 to 449 s each on 16 vCPUs (AMD EPYC, Intel Xeon).", "r²SCAN optical spectrum in VASP, 4 runs (96 to 103 atoms): 866 to 1,188 s each on 16 vCPUs (AMD EPYC)."]}